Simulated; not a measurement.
{"formula": "ZrMoMn4", "space_group": "F-43m", "property": "orbital make-up of the electronic states", "method": {"name": "r²SCAN, with Löwdin's projections of the states", "program": "our DFT code", "known_error": "In our tests on 61 crystals, our DFT code and VASP agreed within 0.05 eV on a centre and 1 point on a share nine times in ten, but another choice of orbitals often changes a share by 10 to 60% of itself, and typically moves a centre by 0.1 eV, or by 0.3 for an early metal's d and 0.7 for a metal's p."}, "notes": ["Our DFT code projects the states on free atoms' orbitals, made orthogonal by Löwdin's method, and our own script averages over energy, so counts and shares are approximate.", "A shell's centre is the mean energy of the middle 80% of its filled states, over all its element's atoms, and its marks are the means around their 10% and 90% points. Its count includes its share of the bonds, so a formally empty shell has one too.", "Energies are from the Fermi level, and states are counted down to −12 eV, or −17 for Zr 4d and Mo 4d. A shell may have gaps between its marks, so its centre is a mean and needn't be a level. Weight in a distant band can pull a mark far out, and the centre too.", "Densities of states are of both spins, and are converged to about 5%, except beside narrow peaks and in dips. Those at the Fermi level are averaged over about 0.1 eV, so beside a steep edge they take in its tail.", "The rest of the states lies in shells that aren't named, such as most elements' outer s, or in no orbital, as between the atoms. Most metals' empty p shells aren't projected on, so their neighbours' counts and shares take in part of that weight.", "The remaining notes are on the crystal's structure and ground state.", "r²SCAN can give a metal moments that are too large, or that the real one lacks, and can choose the wrong order.", "r²SCAN's large moments on Mn made several metals' volumes over 5% too large in our tests."], "caution": "The crystal's structure or ground state is in some doubt; see the notes after the results.", "values": {"filled_shells": {"Zr 4d": {"electrons_per_atom": 3.2, "centre_eV": -1.97, "lower_mark_eV": -4.3, "upper_mark_eV": -0.3}, "Mo 4d": {"electrons_per_atom": 5.5, "centre_eV": -1.59, "lower_mark_eV": -3.9, "upper_mark_eV": -0.4}, "Mn 3d": {"electrons_per_atom": 5.6, "centre_eV": -2.93, "lower_mark_eV": -4.3, "upper_mark_eV": -0.9}}, "states_at_the_fermi_level_per_eV_per_atom": 0.63, "mean_states_per_eV_per_atom_in_ranges_from_the_fermi_level": {"−1.5 to 0 eV": 1.09, "−0.3 to 0 eV": 0.99, "0 to 0.3 eV": 0.77, "0 to 1.5 eV": 1.02}, "shares_at_the_fermi_level_percent": {"Mn 3d": 44, "Mo 4d": 22, "Zr 4d": 17, "the rest": 18}, "states_at_the_fermi_level_per_eV_per_atom_of_its_element": {"Zr 4d": 0.65, "Mo 4d": 0.82, "Mn 3d": 0.41}}, "structure": {"cell": {"a": 7.142}, "sites": [["Zr", "4a", 0, 0, 0], ["Mo", "4c", 0.25, 0.25, 0.25], ["Mn", "16e", 0.6247, 0.6247, 0.6247]], "relaxed_in": "r²SCAN", "starting_structure": "a calculated one from the Alexandria database"}, "ground_state": {"method": "r²SCAN", "program": "our DFT code", "energy_above_hull_meV_per_atom": 90, "magnetic_order": "antiferromagnetic"}, "notes_on_the_results": {"notes": ["Within 1.5 eV of the Fermi level the density of states, per eV and atom and averaged over about 0.1 eV, is highest (1.40) at −1.15 eV. It stays above half of that from −1.78 to −0.08 eV, which reaches beyond those 1.5 eV. Within 1.5 eV of the Fermi level it is lowest (0.63) at the Fermi level.", "The remaining notes are on the crystal's structure and ground state.", "In its magnetic order, a distortion strains the crystal by up to 1.1% and shifts atoms by up to 0.05 Å, which is averaged out in the structure that is given."]}, "run_times": {"this_property": ["Our DFT code, r²SCAN single point with density of states (12 atoms, 245 k-points, 1,521-point k-mesh for the density of states, spin-polarised): 60 s on 16 vCPUs (AMD EPYC)."]}}